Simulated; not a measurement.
{"formula": "Li4MgPt2Al", "space_group": "P-4m2", "property": "relaxed structure and formation energy", "method": {"name": "r²SCAN", "program": "our DFT code", "known_error": "On alloys and other crystals with few anions or none in our tests, it missed measured formation enthalpies by 0.05 eV per atom and volumes by 1.5% on average. Its competing phases and elements may have used any of our builds. Put on one zero, their energies agreed within 0.13 meV per atom in nine of ten, but about one magnetic run in fifty ended in another state."}, "notes": ["A learned potential took the relaxation's first steps, and DFT finished it. No distortion of lower symmetry was looked for, except any that an order of spins or orbitals brings, so the crystal may be unstable against one.", "The values with spin–orbit coupling rest on a further run, with no atom moved. All the others leave it out. In our tests on six compounds, our DFT code and VASP differed by 0.01 eV per atom on average in the coupling's effect on the formation energy.", "The hull is built from a list of measured and predicted phases of these elements, in the same method. Most of those were relaxed by a learned potential and then loosely by DFT, which in a few left the potential's cell as it was.", "In our tests the cohesive energies of 22 transition metals missed by 0.4 eV per atom on average, and a compound carries its elements' errors in proportion.", "The states at the Fermi level are averaged over about 0.1 eV.", "A label such as Li1 counts that element's sites, in the structure's order.", "The formation energy is relative to bcc Li, hcp Mg, fcc Pt and fcc Al.", "Our list of phases has no other structure of this formula, so none was compared."], "values": {"formation_energy_eV_per_atom": -0.641, "energy_above_hull_meV_per_atom": 1, "cohesive_energy_eV_per_atom": 3.51, "band_gap_eV": 0.0, "states_at_fermi_level_per_eV_per_atom": 0.29, "unenhanced_sommerfeld_coefficient_mJ_per_K2_per_mol_of_atoms": 0.69, "density_g_per_cm3": 6.77, "volume_Å3_per_atom": 14.39, "magnetic_order": "none", "formation_energy_with_spin_orbit_eV_per_atom": -0.623, "band_gap_with_spin_orbit_eV": 0.0, "states_at_fermi_level_with_spin_orbit_per_eV_per_atom": 0.29, "dimensions_of_bonding": 3, "is_polar": false, "nearest_neighbours_Å": {"Li–Pt": 2.58, "Pt–Al": 2.58, "Li–Li": 2.62, "Li–Mg": 2.69}, "neighbours": {"Li1": "4 Li at 2.69 Å, 4 Pt at 2.74 Å, 4 Mg at 3.04 Å and 2 Al at 3.11 Å", "Li2": "4 Pt at 2.58 Å, 4 Li at 2.62 Å, 4 Al at 3.04 Å and 2 Mg at 3.11 Å", "Li3": "4 Li (2 at 2.62 and 2 at 2.69 Å), 2 Al at 2.62 Å, 2 Mg at 2.69 Å and 5 Pt (1 at 2.90 and 4 at 3.04 Å)", "Mg": "10 Li (4 at 2.69, 4 at 3.04 and 2 at 3.11 Å) and 4 Pt at 2.74 Å", "Pt": "9 Li at 2.58 to 3.04 Å, 2 Al at 2.58 Å and 2 Mg at 2.74 Å", "Al": "4 Pt at 2.58 Å and 10 Li (4 at 2.62, 4 at 3.04 and 2 at 3.11 Å)"}, "lowest_mixture_of_other_formulas": [{"formula": "Li5Pt2Al", "space_group": "P-4m2", "share_of_atoms": 0.5, "formation_energy_eV_per_atom": -0.594, "structure_is_by_analogy": true}, {"formula": "Li2PtAl", "space_group": "F-43m", "share_of_atoms": 0.25, "formation_energy_eV_per_atom": -0.728, "structure_is_from": "the Materials Project"}, {"formula": "LiMg2Pt", "space_group": "Fm-3m", "share_of_atoms": 0.25, "formation_energy_eV_per_atom": -0.654, "structure_is_from": "the Materials Project"}], "energy_above_that_mixture_meV_per_atom": 1}, "structure": {"cell": {"a": 4.305, "c": 6.212}, "sites": [["Li", "1a", 0, 0, 0], ["Li", "1c", 0.5, 0.5, 0.5], ["Li", "2g", 0, 0.5, 0.2604], ["Mg", "1b", 0.5, 0.5, 0], ["Pt", "2g", 0, 0.5, 0.7276], ["Al", "1d", 0, 0, 0.5]], "relaxed_in": "r²SCAN", "before_relaxation": {"source": "a calculated one from the Open Quantum Materials Database", "space_group": "P-4m2", "cell": {"a": 4.333, "c": 6.123}, "sites": [["Li", "1a", 0, 0, 0], ["Li", "1c", 0.5, 0.5, 0.5], ["Li", "2g", 0, 0.5, 0.2537], ["Mg", "1b", 0.5, 0.5, 0], ["Pt", "2g", 0, 0.5, 0.7297], ["Al", "1d", 0, 0, 0.5]]}}, "notes_on_the_results": {"notes": ["The relaxed crystal is itself among the listed phases, one from OQMD.", "No moments survive from a start with parallel spins."]}, "run_times": {"relaxation_and_ground_state": ["The learned potential PET-MAD, first guess at the structure, which DFT may not use (8 atoms): 11 s on 4 vCPUs (AMD EPYC).", "Our DFT code, r²SCAN single point, 4 runs (8 atoms): from 5 s (72 k-points, spin-polarised) to 15 s (256 k-points, spin-polarised, light settings) on 4 vCPUs, summing to 37 s.", "Our DFT code, r²SCAN relaxation (8 atoms, 360 k-points, 5 steps): 9 s on 4 vCPUs (AMD EPYC).", "Our DFT code, r²SCAN single point with band energies (8 atoms, 392 k-points, bands at 186 k-points): 8 s on 4 vCPUs (AMD EPYC).", "Our DFT code, r²SCAN single point with density of states (8 atoms, 245 k-points, 1,960-point k-mesh for the density of states): 7 s on 4 vCPUs (AMD EPYC).", "Our DFT code, r²SCAN+SOC single point with density of states (8 atoms, 245 k-points, 1,960-point k-mesh for the density of states): 9 s on 16 vCPUs (AMD EPYC).", "Together these used 7.2 vCPU-minutes."]}}